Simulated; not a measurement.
{"formula": "LaRh2Sn4", "space_group": "Pnma", "property": "orbital make-up of the electronic states", "method": {"name": "r²SCAN, with Löwdin's projections of the states", "program": "our DFT code", "known_error": "In our tests on 61 crystals, our DFT code and VASP agreed within 0.05 eV on a centre and 1 point on a share nine times in ten, but another choice of orbitals often changes a share by 10 to 60% of itself, and typically moves a centre by 0.1 eV, or by 0.3 for an early metal's d and 0.7 for a metal's p."}, "notes": ["Our DFT code projects the states on free atoms' orbitals, made orthogonal by Löwdin's method, and our own script averages over energy, so counts and shares are approximate.", "A shell's centre is the mean energy of the middle 80% of its filled states, over all its element's atoms, and its marks are the means around their 10% and 90% points. Its count includes its share of the bonds, so a formally empty shell has one too.", "Energies are from the Fermi level, and states are counted down to −12 eV, or −17 for La 5d, Sn 5s and Sn 5p. A shell may have gaps between its marks, so its centre is a mean and needn't be a level. Weight in a distant band can pull a mark far out, and the centre too.", "Densities of states are of both spins, and are converged to about 5%, except beside narrow peaks and in dips. Those at the Fermi level are averaged over about 0.1 eV, so beside a steep edge they take in its tail.", "The rest of the states lies in shells that aren't named, such as most elements' outer s, or in no orbital, as between the atoms. Most metals' empty p shells aren't projected on, so their neighbours' counts and shares take in part of that weight.", "The d shell of La is wide enough to take in part of the neighbours' states, so its weight in the filled states and at the Fermi level can be too high.", "The f shell of La is empty in the free atom, so its count is mixed in from other states, and its weight in the filled states and at the Fermi level depends much on the projection.", "These states are calculated without spin–orbit coupling, which would split Sn 5p."], "values": {"filled_shells": {"La 5d": {"electrons_per_atom": 2.4, "centre_eV": -2.96, "lower_mark_eV": -7.8, "upper_mark_eV": -0.7}, "La 4f": {"electrons_per_atom": 0.2, "centre_eV": -1.78, "lower_mark_eV": -5.0, "upper_mark_eV": -0.3}, "Rh 4d": {"electrons_per_atom": 8.5, "centre_eV": -2.65, "lower_mark_eV": -4.5, "upper_mark_eV": -1.3}, "Sn 5s": {"electrons_per_atom": 1.4, "centre_eV": -7.69, "lower_mark_eV": -9.8, "upper_mark_eV": -3.2}, "Sn 5p": {"electrons_per_atom": 2.5, "centre_eV": -3.3, "lower_mark_eV": -7.1, "upper_mark_eV": -0.9}}, "states_at_the_fermi_level_per_eV_per_atom": 0.31, "mean_states_per_eV_per_atom_in_ranges_from_the_fermi_level": {"−1.5 to 0 eV": 0.51, "−0.3 to 0 eV": 0.3, "0 to 0.3 eV": 0.28, "0 to 1.5 eV": 0.48}, "shares_at_the_fermi_level_percent": {"Sn 5p": 36, "Rh 4d": 29, "La 5d": 17, "Sn 5s": 10, "La 4f": 4, "the rest": 5}, "states_at_the_fermi_level_per_eV_per_atom_of_its_element": {"La 5d": 0.37, "La 4f": 0.077, "Rh 4d": 0.32, "Sn 5s": 0.053, "Sn 5p": 0.2}}, "structure": {"cell": {"a": 18.62, "b": 4.544, "c": 7.204}, "sites": [["La", "4c", 0.1413, 0.25, 0.0002], ["Rh", "4c", 0.2122, 0.25, 0.5149], ["Rh", "4c", 0.4663, 0.25, 0.7525], ["Sn", "4c", 0.0673, 0.25, 0.478], ["Sn", "4c", 0.3039, 0.25, 0.2199], ["Sn", "4c", 0.3183, 0.25, 0.804], ["Sn", "4c", 0.4691, 0.25, 0.3648]], "relaxed_in": "r²SCAN", "starting_structure": "a calculated one from the Materials Project"}, "ground_state": {"method": "r²SCAN", "program": "our DFT code", "energy_above_hull_meV_per_atom": 0, "magnetic_order": "none"}, "notes_on_the_results": {"notes": ["Within 1.5 eV of the Fermi level the density of states, per eV and atom and averaged over about 0.1 eV, is highest (0.91) at the lower end of that range. Within 1.5 eV of the Fermi level it is lowest (0.26) at +0.25 eV."]}, "run_times": {"this_property": ["Our DFT code, r²SCAN single point with density of states (28 atoms, 120 k-points, 540-point k-mesh for the density of states): 2.8 min on 16 vCPUs (AMD EPYC)."]}}